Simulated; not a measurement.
{"formula": "LaScSb", "space_group": "I4/mmm", "property": "surface energy and work function", "of": {"face": "(1 0 1)", "terminations": ["La, with Sc at 0.77 Å beneath it as cut", "Sb, with Sc at 0.53 Å beneath it as cut"]}, "method": {"name": "r²SCAN+rVV10 on a slab", "program": "dft", "known_error": "In our r²SCAN tests on four faces of Fe and Ni, work functions were 0.25 to 1.0 eV too low, and Fe's mean surface energy matched measurement; other magnets' are untested."}, "notes": ["The slab was started in the crystal's magnetic order, and no other was tried at the face.", "The surface stress is rough: in our test on one face of a metal, it went from 0.8 to 1.9 N/m with the mesh and the thickness.", "The moments are sizes, for each element's outermost atoms, however deep those lie. Each is within a sphere whose radius is about 0.4 of its atom's shortest bond, so a change in that bond at the face changes the value by that alone.", "The slab's two sides differ, so its energy and stress are their means, and any pair of numbers is in the order of the terminations.", "The slab is bare and stoichiometric. A learned potential (PET-OMat) chose its cut and starting positions, from which r²SCAN+rVV10 relaxed it, with its middle held. A reconstruction may have been missed, and no other thickness was tried.", "The values leave out spin–orbit coupling.", "The remaining notes are on the crystal's structure and ground state.", "r²SCAN+rVV10 can give a metal moments that are too large, or that the real one lacks, and can choose the wrong order."], "caution": "The crystal's structure or ground state is in some doubt; see the notes after the results.", "structure": {"cell": {"a": 4.483, "c": 17.101}, "sites": [["La", "4e", 0, 0, 0.1767], ["Sc", "4c", 0, 0.5, 0], ["Sb", "4e", 0, 0, 0.3778]], "relaxed_in": "r²SCAN+rVV10", "starting_structure": "a calculated one from the Materials Project", "slab": {"atoms": 18, "thickness_A": 13.0, "surface_cell": {"a": 4.48, "b": 9.12, "gamma": 104.2}}}, "values": {"mean_surface_energy_J_per_m2": 1.2, "work_function_eV": [3.04, 3.93], "mean_tensile_surface_stress_averaged_over_directions_N_per_m": 1.4, "outer_atoms_move_out_from_slab_middle_A": [{"La": -0.09}, {"Sb": -0.11}], "moment_within_spheres_of_topmost_atoms_μB": [{"La": 0.0, "Sc": 0.72}, {"La": 0.16, "Sc": 0.01}], "their_moment_within_spheres_in_the_crystal_μB": [{"La": 0.33, "Sc": 0.66}, {"La": 0.33, "Sc": 0.66}]}, "ground_state": {"method": "r²SCAN+rVV10", "program": "dft", "energy_above_hull_meV_per_atom": 0, "magnetic_order": "ferromagnetic"}, "notes_on_the_results": {"notes": ["The cut breaks 12.6 La–Sb (3.30 to 3.44 Å), 5.0 La–La (4.04 Å), 5.0 La–Sc (3.76 Å), 5.0 Sc–Sb (3.06 Å) and 5.0 Sc–Sc (3.17 Å) bonds per nm², for the two new faces together.", "Another cut of this face gives 1.24 J/m², as the mean of its two sides.", "Another cut of this face gives 1.27 J/m².", "The remaining notes are on the crystal's structure and ground state.", "Learned potentials relaxed some other structures of this formula and put them higher, and DFT didn't calculate them, so one may still be lower.", "Spin–orbit coupling takes the ground state's density of states at the Fermi level from 0.70 to 1.00 per eV per atom. So large a change may come from a sharp peak, and is then unreliable."]}, "run_times": {"this_property": ["The learned potential PET-OMat, first guess at the structure, which DFT may not use (6 atoms): 9 s on 4 vCPUs (Intel Xeon).", "The learned potential PET-OMat, screening and relaxations of candidate slabs, 3 runs (at most 96 atoms): from 29 s (1 face) to 2.7 min (12 faces) on 16 vCPUs, summing to 3.9 min.", "r²SCAN+rVV10 relaxation in a fixed cell, 6 runs (spin-polarised, cell with vacuum): from 42 s (12 atoms, 81 k-points, 5 steps) to 14 min (36 atoms, 18 k-points, 8 steps) on 16 vCPUs (AMD EPYC), summing to 42 min.", "r²SCAN+rVV10 single point, 9 runs (spin-polarised): from 29 s (12 atoms, 169 k-points, cell with vacuum) to 5.5 min (18 atoms, 78 k-points, cell with vacuum) on 16 vCPUs (AMD EPYC), summing to 21 min.", "r²SCAN+rVV10 single point, 2 runs (spin-polarised, cell with vacuum): 7.0 min (36 atoms, 52 k-points) and 9.2 min (18 atoms, 65 k-points) on 16 vCPUs (AMD EPYC).", "Together these used 22 vCPU-hours.", "These runs were for 6 cuts of its faces together."]}}